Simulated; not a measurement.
{"what": "Modifying a surface, as before an etch: Se replaced by O, on a monolayer of MoSe₂", "coverage": "8 exchanges in the cell, which is 5.3 per nm², or 1/2 for each (1×1) cell of the unreconstructed face", "series": "The coverage changes, through 1, 4, 8 and 12 in the cell.", "method": "Plane-wave PAW DFT in our DFT code, with a smooth cutoff centred on 570 eV, a Γ-centred 3×3 mesh, a dipole correction, and Gaussian smearing of 0.02 eV, extrapolated to zero. Slabs and gases were relaxed in r²SCAN+rVV10. RPBE, rev-vdW-DF2 and HSE06 are single points on the r²SCAN+rVV10 structures and lattice, and of those only rev-vdW-DF2 has dispersion. The cell keeps the untreated lattice, so a modified layer can be strained. Energies have no zero-point, thermal or spin–orbit terms, and none is a barrier. Each slab's energy had a search for lower electronic states, spin-polarised ones included (a lighter one in HSE06). Each gas is the lowest of a few shapes, in each functional's own lowest spin, which needn't be the measured ground state.", "starting_surface": "Mo₁₆Se₃₂, over 151.4 Å². The sheet has the bulk crystal's lattice, and its lowest plane of atoms is held.", "search": "Basin hopping with short anneals, on the learned potential PET-MAD-S (1.6), which has no spin, tried 11,340 structures, with the added atoms on the surface, in its bonds and beneath it. The lowest structures on like materials were also tried here, first on a learned potential. The surface's own atoms could move, but none was added or lost beyond the exchange, which fixes only the net composition. A structure didn't count if a molecule had come off, if two like added atoms had bonded, if one lay among the held atoms, or if it stood over 6 Å above the starting top. DFT calculated 16 of them and relaxed 16, with PET-MAD-S choosing the optimiser's steps. The lowest in this cell needn't be the real surface's form, nor one that it can reach.", "known_errors": "This surface's values haven't been checked against measurements. On elemental metals, r²SCAN+rVV10 overbound 14 measured adatoms by a mean 12% of their bonds (0.41 eV), and RPBE erred by 5%. Against nine measured enthalpies of reactions among main-group gases, the bare electronic energies were off by a mean 2% (0.16 eV) in r²SCAN+rVV10, 8% in RPBE, 5% in rev-vdW-DF2 and 2% in HSE06. Against four of tungsten's fluorides, which also lack spin–orbit coupling, r²SCAN+rVV10 overbound by a mean 7% (0.9 eV). Removal energies haven't been checked against measurements, and aren't etch rates. They can jump by several eV between coverages, with how well the hole heals. Of about 1,600 whose remaining atoms another calculation also reached, a fifth were over 10% lower with the rest in its lowest known form. RPBE's removal energies can be far below the others'. In one test each on Si, TiN and HfO₂, relaxing the slabs in RPBE at its own volume raised them by 1, 5 and 19% (up to 0.65 eV), which closed under a fifth of that difference. A second search, twice as hard and from another seed, ended over 0.05 eV a cell above or below the first in 3 of 78 plain overlayers, and in 33 of 76 rebuilt layers. Those 33 differed by a median 3% of the mean reaction energy (0.04 eV), and four by over 10%. On the same structures and one k-point, VASP differed from our DFT code by a mean 0.7% in both 173 reaction energies (0.01 eV) and 100 removal energies (0.03 eV).", "lowest_structure_in_r²SCAN+rVV10": "The added atoms lie on the surface, and break none of its back bonds.", "reaction_energies_eV (negative is downhill)": [{"reaction": "Se(surface) + H₂O(g) → O(surface) + H₂Se(g)", "mean_from_the_starting_surface": {"r²SCAN+rVV10": 1.75, "RPBE": 1.44, "rev-vdW-DF2": 1.65, "HSE06": 2.06}, "methods_on_its_sign": "they agree", "mean_from_4_to_8_in_the_cell": {"r²SCAN+rVV10": 1.91, "RPBE": 1.58, "rev-vdW-DF2": 1.79, "HSE06": 2.21}}, {"reaction": "Se(surface) + 1/2 O₂(g) → O(surface) + 1/2 Se₂(g)", "mean_from_the_starting_surface": {"r²SCAN+rVV10": -0.3, "RPBE": -0.58, "rev-vdW-DF2": -0.41, "HSE06": -0.03}, "methods_on_its_sign": "too near zero to tell"}], "taking_off_an_atom": {"about": "The energy to take one atom of the surface into the gas, alone or with ligands from within 5 Å. PET-MAD-S ranked up to 12 unlike atoms that have enough within that reach, mostly with only their own and the nearest others, and DFT relaxed what the easiest of those left behind. That had no further search, so each value is an upper bound on its reaction's energy in this cell. A lone atom was taken from a modified site. Bonds and moves are net changes, since a like atom can drop into the hole. Only these products were tried.", "from_this_surface": [{"leaves_as": "MoO₃(g)", "its_unpaired_electrons_in_r²SCAN+rVV10": 0, "energy_eV": {"r²SCAN+rVV10": 10.97, "RPBE": 8.58, "rev-vdW-DF2": 10.63, "HSE06": 9.76}, "methods_on_the_sign": "they agree", "bonds_cut": {"Mo–Se": 4, "Mo–O": 7}, "its_ligands": "It had 2 of its 3 ligands, and took 1 from other atoms.", "atoms_tried": 2, "largest_move_of_the_rest_Å": 0.21, "doubts": ["Some of these results are doubtful; see the notes after them."], "notes_on_the_results": {"doubts": ["In rev-vdW-DF2 the program warned of: uncompensated moments."]}}, {"leaves_as": "SeO₂(g)", "its_unpaired_electrons_in_r²SCAN+rVV10": 0, "energy_eV": {"r²SCAN+rVV10": 10.77, "RPBE": 8.64, "rev-vdW-DF2": 10.22, "HSE06": 9.97}, "methods_on_the_sign": "they agree", "bonds_cut": {"Mo–Se": 3, "Mo–O": 6}, "its_ligands": "It had none of its 2 ligands, and took 2 from other atoms.", "atoms_tried": 1, "largest_move_of_the_rest_Å": 0.15}], "from_the_starting_surface": [{"leaves_as": "Se(g)", "its_unpaired_electrons_in_r²SCAN+rVV10": 2, "energy_eV": {"r²SCAN+rVV10": 5.69, "RPBE": 4.64, "rev-vdW-DF2": 5.6, "HSE06": 5.48}, "methods_on_the_sign": "they agree", "bonds_cut": {"Mo–Se": 3}, "atoms_tried": 1, "largest_move_of_the_rest_Å": 0.07}]}, "the_modified_layer": {"about": "All in r²SCAN+rVV10, as means over each group. For the surface's own atoms, two numbers are the values before and after the modification. Bonds are judged by distance. A back bond joins two of the starting surface's atoms, other than H and terminal groups, and counts as broken once it's 25% longer or another atom has gone into it. ICOHP (more negative for a stronger covalent bond, and not a bond energy) and the bond order ICOBI come from our DFT code's own, still provisional projection, and compare only between bonds of the same elements. Bader's charges are left out where their basins are in doubt. Löwdin's depend on the projection, and show only trends.", "added_atoms": [{"atoms": "8 O, bonded to 3 Mo", "height_over_those_Å": 1.04, "Bader_charge_e": -1.07, "Löwdin_charge_e": -0.65, "O–Mo": {"length_Å": 2.122, "ICOHP_eV": -3.51, "ICOBI": 0.55}}], "lowest_and_highest_added_atom_over_the_starting_top_Å": [-0.6, -0.59], "mean_distance_to_the_nearest_like_added_atom_Å": {"O": 3.27}, "the_surface's_atoms": [{"atoms": "8 Mo, bonded to 1 O of the added atoms", "rise_Å": 0.02, "Bader_charge_e": [1.08, 1.25], "change_of_Löwdin_charge_e": 0.19, "back_bonds_an_atom": {"before": 6.0, "kept": 5.0, "lost_in_the_exchange": 1.0}, "kept_back_bonds": {"to": "Se", "length_Å": [2.527, 2.561], "ICOHP_eV": [-3.12, -3.02], "ICOBI": [0.65, 0.656]}}, {"atoms": "8 Mo, bonded to 2 O of the added atoms", "rise_Å": 0.01, "Bader_charge_e": [1.08, 1.42], "change_of_Löwdin_charge_e": 0.35, "back_bonds_an_atom": {"before": 6.0, "kept": 4.0, "lost_in_the_exchange": 2.0}, "kept_back_bonds": {"to": "Se", "length_Å": [2.527, 2.544], "ICOHP_eV": [-3.12, -3.1], "ICOBI": [0.65, 0.678]}}], "broken_back_bonds_in_the_cell": 0}, "levels_eV": {"about": "The edges are the highest filled and lowest empty levels on the mesh, from the vacuum over the top face.", "edges": {"r²SCAN+rVV10": {"before": {"whole_slab": [-5.58, -4.02]}, "after": {"whole_slab": [-5.7, -5.05]}}, "HSE06": {"before": {"whole_slab": [-5.73, -3.82]}, "after": {"whole_slab": [-6.0, -4.96]}}}, "rise_of_the_vacuum_level_over_the_held_atoms'_potential": {"r²SCAN+rVV10": 0.78, "RPBE": 0.76, "rev-vdW-DF2": 0.75, "HSE06": 0.85}}, "other_structures": {"others_that_r²SCAN+rVV10_relaxed_to_within_0.01_to_0.2_eV_a_cell": 6}, "structure": {"about": "Relaxed in r²SCAN+rVV10, in Cartesian Å, and without its 0 deepest atoms.", "cell": [[13.222, 0.0, 0.0], [-6.611, 11.45, 0.0], [0.0, 0.0, 23.0]], "added": ["O 8.26 6.64 4.72", "O 3.30 9.50 4.72", "O 4.99 6.71 4.72", "O 9.95 3.84 4.72", "O 4.95 0.92 4.72", "O 0.03 9.57 4.72", "O -0.01 3.78 4.72", "O 1.68 0.98 4.72"], "others": ["Se 6.64 3.87 5.34", "Se 8.23 0.90 5.34", "Se -1.68 6.62 5.34", "Se 6.58 9.49 5.34", "Se 1.69 6.73 5.34", "Se -3.27 9.60 5.34", "Se 3.27 3.76 5.34", "Se 11.60 1.01 5.34", "Mo -3.38 7.59 3.68", "Mo 6.53 1.86 3.68", "Mo 4.96 4.86 3.68", "Mo 9.92 2.00 3.68", "Mo 4.88 10.45 3.68", "Mo 1.57 4.72 3.68", "Mo 0.00 7.73 3.68", "Mo -4.96 10.59 3.68", "Mo 8.35 4.82 3.67", "Mo 3.39 7.68 3.67", "Mo 6.61 7.54 3.67", "Mo -1.57 10.54 3.67", "Mo 1.65 10.40 3.67", "Mo -1.65 4.68 3.67", "Mo 0.08 1.96 3.67", "Mo 3.31 1.81 3.67", "Se 8.26 0.96 2.00", "Se 8.26 6.68 2.00", "Se 6.61 3.82 2.00", "Se 4.96 6.68 2.00", "Se -3.30 9.54 2.00", "Se 9.92 3.82 2.00", "Se -1.65 6.68 2.00", "Se 3.31 3.82 2.00", "Se 6.61 9.54 2.00", "Se 4.96 0.96 2.00", "Se 3.30 9.54 2.00", "Se 0.00 9.54 2.00", "Se 11.57 0.95 2.00", "Se 1.65 6.68 2.00", "Se 0.00 3.82 2.00", "Se 1.65 0.95 2.00"]}, "run_times": ["r²SCAN+rVV10 relaxation of the starting surface in our DFT code, with other functionals' single points (48 atoms): 2,055 s on 16 vCPUs (AMD EPYC 9755).", "r²SCAN+rVV10 relaxations of a gas in our DFT code, with other functionals' single points, 7 runs (1 to 4 atoms): 140 to 1,272 s each on 8 vCPUs (AMD EPYC, AMD EPYC 9755).", "r²SCAN+rVV10 relaxations of the surfaces that products leave behind, in our DFT code, with other functionals' single points, 2 runs (45 to 47 atoms): 3,136 to 24,229 s each on 16 vCPUs (AMD EPYC 9755, Intel Xeon Platinum 8488C).", "HSE06 single points in our DFT code, from r²SCAN+rVV10's states, 2 runs (45 to 47 atoms): 86 to 376 s each on one H100.", "basin hopping on the learned potential PET-MAD-S (1.6), 2 runs (48 atoms): 2,385 to 2,683 s each on 16 vCPUs (AMD EPYC 9755).", "r²SCAN+rVV10 relaxations of a coverage's candidates in our DFT code, with other functionals' single points (48 atoms): 8,170 s on 16 vCPUs (AMD EPYC 9755).", "relaxations with a learned potential, and not DFT (48 atoms): 1 s on one shared H100."]}